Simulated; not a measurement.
{"formula": "ScCuAuGa", "space_group": "F-43m", "property": "Bader charges", "method": {"name": "r²SCAN, with Bader's analysis of the density", "program": "our DFT code", "known_error": "In our tests on over 100 crystals, our DFT code's and VASP's mean charges of an element differed by 0.01 e in the median, and by about 0.3 e at most, in perchlorates, where our DFT code's match a calculation with all the electrons."}, "notes": ["A Bader charge is not an oxidation state: in a salt it's usually smaller, and in an alloy it also counts how the atoms share the space.", "Our own script averages the atoms' charges, and gives any maximum of the density on a bond between two like atoms of a non-metal or metalloid to those atoms.", "Electrons between the atoms, as in an electride, count as an atom's unless the density has a maximum there.", "The values leave out spin–orbit coupling."], "values": {"mean_charges_e": {"Sc": 1.59, "Cu": -0.38, "Au": -1.32, "Ga": 0.12}, "mean_basin_volumes_Å3": {"Sc": 10.3, "Cu": 15.5, "Au": 23.2, "Ga": 15.5}}, "structure": {"cell": {"a": 6.367}, "sites": [["Sc", "4a", 0, 0, 0], ["Cu", "4c", 0.25, 0.25, 0.25], ["Au", "4d", 0.75, 0.75, 0.75], ["Ga", "4b", 0.5, 0.5, 0.5]], "relaxed_in": "r²SCAN", "starting_structure": "a calculated one from the Open Quantum Materials Database"}, "ground_state": {"method": "r²SCAN", "program": "our DFT code", "energy_above_hull_meV_per_atom": 103, "magnetic_order": "none"}, "run_times": {"this_property": ["Our DFT code, r²SCAN single point with Bader charges (4 atoms, 15×15×15 k-mesh): 17 s on 4 vCPUs (AMD EPYC)."]}}